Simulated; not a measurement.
{"fragment": "SiClF2", "formula": "SiClF2", "face": "CoSi(100)", "about": "Part of a network of reactions for the thermal atomic layer deposition of CoSi on itself. The slab was cut from the crystal at rev-vdW-DF2's lattice (a = 4.419 Å), and is 7.5 Å thick, with its lowest 50% of atoms held and Co and Si outermost. In rev-vdW-DF2 it had the lowest surface energy, by only 1 to 3%, of 29 endings of 6 low-index faces that aren't polar, each in its smallest cell, at chemical potentials midway between those of the film's equilibria with its two neighbouring solids. In rev-vdW-DF2's tests of this slab with Cl, CO and an adatom, a finer k-mesh than the energies' moved an energy of adsorption by up to 0.008 eV (0.5%), a wider cell (where the site was the same) by 0.005 eV (0.3%), and more held layers by 0.01 eV (0.7%), where the percentages are of those energies' mean size. The clean slab has no moment in rev-vdW-DF2, but r²SCAN+rVV10 has a magnetic state that is 20 meV an atom lower, which isn't used.", "method": "Plane-wave PAW DFT. rev-vdW-DF2 made the structures and vibrations, from starts that learned potentials proposed, and r²SCAN+rVV10, optB88-vdW and RPBE are single points on those structures. optB88-vdW is close kin to rev-vdW-DF2, so their agreement shows little, and RPBE has no dispersion, so it binds large fragments too weakly. A star marks what is adsorbed. Each fragment is alone in its cell on a clean face, where a film that grows is crowded and rough. Energies are electronic, with no zero-point energy unless they say so. The slab is Co48Si48, with its lowest 48 atoms held, in a cell of 1.17 nm² by 25 Å, with a dipole correction. Its k-mesh is 2×2 shifted for structures and 3×3 for energies, which are extrapolated from a Gaussian smearing of 0.2 eV. Each energy had a search for lower electronic states. rev-vdW-DF2's also tested for a magnet, and the other methods have spin only where it found one. Free molecules and solids were relaxed in rev-vdW-DF2 too, in cells and meshes of their own, and each method has one cutoff for them and the slab. Atoms count as bonded within 1.22 times the sum of their covalent radii plus 0.1 Å, and hollows of different stacking aren't told apart. Wavenumbers are with the slab held still, so by the reduced mass the stretch of a bond to one of its atoms is too low, by up to about half where that atom is much the lighter.", "search": "The learned potential PET-MAD relaxed 112 starts, which were made by docking it at random sites. It then tried 64 changes to the lowest. Another learned potential relaxed 144 more starts. DFT relaxed 5 of the proposed structures.", "known_errors": ["Against 9 binding energies of H, O and small molecules on Ru, Rh and Ir, derived from measurements, the mean absolute error was 0.33 eV (29% of the mean size) in rev-vdW-DF2, 0.49 (43%) in r²SCAN+rVV10, 0.33 (29%) in optB88-vdW and 0.29 (25%) in RPBE. In rev-vdW-DF2, all of them were too strong. RPBE's error is mostly that of NH₃ and two alkanes, which it binds too weakly or not at all. In rev-vdW-DF2, 7 differences between them of over 0.2 eV (0.61 on average) were 25% off, and 100% had the right sign. So rev-vdW-DF2 missed our pass mark (0.2 eV and 25%, with differences under 50% off and 85% right in sign). Trends between faces are barely tested. No measured case had a halogen, a precursor or a large ligand, or was on Mo or a compound.", "A random 75 early fragments were searched again, about three times as hard and from another seed. In rev-vdW-DF2 that found a state over 0.1 eV lower (3% of a mean formation energy) in 6 of them, by at most 0.8 eV. The larger ones among them had had about 50 to 65 starts on PET-MAD, where later ones have 112."], "first_starts_that_became_something_else_on_PET-MAD": {"SiF2* + Cl*": 2}, "formation_energy_eV": {"reaction": "2 HF(g) + SiH4(g) + HCl(g) → SiClF2* + 3.5 H2(g)", "rev-vdW-DF2": -4.6, "r²SCAN+rVV10": -4.88, "optB88-vdW": -4.73, "RPBE": -3.55, "range": "1.33 eV, 30% of their mean size (0.28 eV without RPBE)", "signs": "agree"}, "in_rev-vdW-DF2": {"bonded": "Si to 1 Co; Cl to 1 Co", "bonds_to_the_slab_Å": {"Si2–Co(s)": [2.23], "Cl4–Co(s)": [2.38]}, "own_bonds_Å": {"F1–Si2": 1.61, "Si2–F3": 1.61, "Si2–Cl4": 2.27}, "bader_charge_e": -0.24, "bader_charges_e": {"F1": -0.85, "Si2": 2.12, "F3": -0.85, "Cl4": -0.65}, "work_function_eV": {"clean": 4.79, "with_it": 5.47}, "d_band_centre_of_the_bonded_atoms_when_clean_eV": -1.05, "largest_move_of_a_slab_atom_Å": 0.22, "wavenumbers_cm-1": "40 70 81 152 170 177 206 244 312 372 800 840", "poses_and_their_eV_above_it_on_the_structures_mesh": [["Si to 1 Co; Cl to 1 Co", 0.0], ["Si to 1 Co; Cl to 1 Si", 0.05], ["Si to 1 Co; Cl to 1 Co", 0.08], ["Si to 1 Co", 0.11]], "structure_Å": "F1 0.00 0.00 3.13; Si2 -1.04 0.69 2.11; F3 -1.81 1.76 3.05; Cl4 -2.64 -0.92 2.20; Co(s) -0.39 1.33 0.07; Co(s) -3.38 -1.64 0.05"}, "run_times": ["a search for a fragment's poses with the learned potential PET-MAD (100 atoms): 487 s on 16 vCPUs (AMD EPYC).", "relaxations with a learned potential, and not DFT (100 atoms): 16 s on one shared H100.", "rev-vdW-DF2 relaxation of a slab, 6 runs (96 to 100 atoms): 26 to 226 s each on 16 vCPUs (AMD EPYC, Intel Xeon).", "rev-vdW-DF2 single point on a slab, with a search for lower electronic states, 4 runs (96 to 100 atoms): 18 to 1,579 s each on 16 vCPUs (AMD EPYC, Intel Xeon).", "r²SCAN+rVV10 single point on a slab, with a search for lower electronic states, 2 runs (96 to 100 atoms): 173 to 451 s each on 16 vCPUs (AMD EPYC, Intel Xeon).", "optB88-vdW single point on a slab, with a search for lower electronic states, 2 runs (96 to 100 atoms): 42 to 45 s each on 16 vCPUs (AMD EPYC).", "RPBE single point on a slab, with a search for lower electronic states, 2 runs (96 to 100 atoms): 36 to 104 s each on 16 vCPUs (AMD EPYC, Intel Xeon).", "rev-vdW-DF2 force constants of an adsorbate by finite differences in the DFT code (100 atoms): 387 s on 16 vCPUs (AMD EPYC)."]}